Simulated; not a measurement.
{"formula": "La4CO3", "space_group": "Cmmm", "property": "orbital make-up of the electronic states", "method": {"name": "r²SCAN, with Löwdin's projections of the states", "program": "our DFT code", "known_error": "In our tests on 61 crystals, our DFT code and VASP agreed within 0.05 eV on a centre and 1 point on a share nine times in ten, but another choice of orbitals often changes a share by 10 to 60% of itself, and typically moves a centre by 0.1 eV, or by 0.3 for an early metal's d and 0.7 for a metal's p."}, "notes": ["Our DFT code projects the states on free atoms' orbitals, made orthogonal by Löwdin's method, and our own script averages over energy, so counts and shares are approximate.", "A shell's centre is the mean energy of the middle 80% of its filled states, over all its element's atoms, and its marks are the means around their 10% and 90% points. Its count includes its share of the bonds, so a formally empty shell has one too.", "What a shell has below the lowest energy that is counted, as in the 2s bands of N, O and F, is left out, so its count can be short.", "Energies are from the Fermi level, and states are counted down to −12 eV. A shell may have gaps between its marks, so its centre is a mean and needn't be a level. Weight in a distant band can pull a mark far out, and the centre too.", "Densities of states are of both spins, and are converged to about 5%, except beside narrow peaks and in dips. Those at the Fermi level are averaged over about 0.1 eV, so beside a steep edge they take in its tail.", "The rest of the states lies in shells that aren't named, such as most elements' outer s, or in no orbital, as between the atoms. Most metals' empty p shells aren't projected on, so their neighbours' counts and shares take in part of that weight.", "The d shell of La is wide enough to take in part of the neighbours' states, so its weight in the filled states and at the Fermi level can be too high.", "The f shell of La is empty in the free atom, so its count is mixed in from other states, and its weight in the filled states and at the Fermi level depends much on the projection."], "values": {"filled_shells": {"La 5d": {"electrons_per_atom": 1.6, "centre_eV": -2.92, "lower_mark_eV": -6.4, "upper_mark_eV": -0.4}, "La 4f": {"electrons_per_atom": 0.2, "centre_eV": -2.75, "lower_mark_eV": -5.5, "upper_mark_eV": -0.3}, "C 2p": {"electrons_per_atom": 3.1, "centre_eV": -1.6, "lower_mark_eV": -2.1, "upper_mark_eV": -1.2}, "O 2p": {"electrons_per_atom": 4.8, "centre_eV": -4.86, "lower_mark_eV": -5.5, "upper_mark_eV": -4.3}}, "states_at_the_fermi_level_per_eV_per_atom": 0.32, "mean_states_per_eV_per_atom_in_ranges_from_the_fermi_level": {"−1.5 to 0 eV": 0.32, "−0.3 to 0 eV": 0.29, "0 to 0.3 eV": 0.32, "0 to 1.5 eV": 0.46}, "shares_at_the_fermi_level_percent": {"La 5d": 75, "La 4f": 14, "O 2p": 5, "C 2p": 4, "the rest": 2}, "states_at_the_fermi_level_per_eV_per_atom_of_its_element": {"La 5d": 0.49, "La 4f": 0.092, "C 2p": 0.1, "O 2p": 0.039}}, "structure": {"cell": {"a": 7.405, "b": 10.461, "c": 3.733}, "sites": [["La", "4g", 0.2502, 0, 0], ["La", "4j", 0, 0.2518, 0.5], ["C", "2c", 0.5, 0, 0.5], ["O", "2d", 0, 0, 0.5], ["O", "4e", 0.25, 0.25, 0]], "relaxed_in": "r²SCAN", "starting_structure": "a calculated one from the Alexandria database"}, "ground_state": {"method": "r²SCAN", "program": "our DFT code", "energy_above_hull_meV_per_atom": 7, "magnetic_order": "none"}, "notes_on_the_results": {"notes": ["Within 1.5 eV of the Fermi level the density of states, per eV and atom and averaged over about 0.1 eV, is highest (1.28) at the lower end of that range. Within 1.5 eV of the Fermi level it is lowest (0.12) at −1.15 eV."]}, "run_times": {"this_property": ["Our DFT code, r²SCAN single point with density of states (8 atoms, 360 k-points, 2,178-point k-mesh for the density of states): 21 s on 16 vCPUs (AMD EPYC)."]}}